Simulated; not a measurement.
{"formula": "BaSn2", "space_group": "P-3m1", "property": "optical response and colour of a metal", "method": {"name": "r²SCAN", "program": "dft", "known_error": "In our tests on 21 metals, its reflectance near 633 nm missed the measured one by 4 percentage points in the median, but by 19 to 28 in copper, TiN and AuAl₂, and in an earlier test by 38 in VN."}, "notes": ["The spectrum is that of independent particles, without local fields or spin–orbit coupling. The free electrons' damping isn't calculated, but taken as 0.1 eV. The transitions between bands are smeared by 0.1 eV, and their lifetimes, which would smooth peaks and dips, are left out.", "A reflectance is a flat surface's at normal incidence, and the colour is that of its mirror reflection in daylight. They and ε are means over polarisations. The film is free-standing and has that mean ε, and the sunlight is AM1.5G. The sphere is far smaller than the wavelength, and a value for a range is a mean over photon energy."], "caution": "Some of these results are doubtful; see the notes after them.", "structure": {"cell": {"a": 4.705, "c": 5.623}, "sites": [["Ba", "1a", 0, 0, 0], ["Sn", "2d", "1/3", "2/3", 0.3972]], "relaxed_in": "r²SCAN", "starting_structure": "a measured one from the Crystallography Open Database"}, "values": {"unscreened_plasma_energy_of_free_electrons_eV": null, "polarisation_of_plasmon_and_onset": "none, as they are those of the mean ε", "lowest_plasmon_eV": null, "interband_onset_eV": null, "reflectance_percent": {"450 nm": 50, "550 nm": 48, "633 nm": 48, "650 nm": 48}, "permittivity_at_633_nm": {"ε1": 12, "ε2": 19}, "interband_ε2": {"0.5 eV": 16, "0.75 eV": 13, "1 eV": 11, "1.25 eV": 10, "1.5 eV": 16, "2 eV": 19, "3 eV": 18, "5 eV": 6.3}, "colour_CIELAB": {"L*": 75, "a*": 0, "b*": -2, "C*": 2}, "sunlight_absorbed_by_an_opaque_piece_percent": 53, "daylight_through_a_10_nm_film_percent": 21, "width_of_hyperbolic_range_eV": 0.0, "absorption_of_a_small_sphere_in_water_um2_per_um3": {"400 to 700 nm": 11, "700 to 1350 nm": 3.0}, "mean_interband_ε2_from_800_to_2500_nm": 13}, "ground_state": {"method": "r²SCAN", "program": "dft", "energy_above_hull_meV_per_atom": 0, "magnetic_order": "none"}, "notes_on_the_results": {"notes": ["In this method it is a semimetal, whose few free carriers depend on how the Fermi level is smeared. Their plasma energy comes out about 0.7 eV (0.8 across c and 0.5 along c), which is too rough to count as a value, and the plasmon gets none either.", "Up to 8 eV, the mean ε₂ of the transitions between bands has a local peak of 22 at 2.4 eV. It is already over 1 at 0.3 eV, the lowest energy that is looked at, so no onset is given.", "At 633 nm, depending on the polarisation, it reflects 49% across c and 46% along c, a contrast of 3 points.", "The absorption of a small sphere of it in water has no strong, clear peak between 0.5 and 5 eV, but rises to 89 μm² per μm³ by 5 eV. The sphere's plasmon needs ε₁ near −3.5 and a small ε₂.", "From 2.84 eV to 4.11 eV, ε₁ is negative for one polarisation and positive for another. But to count as hyperbolic it has to be larger in size than ε₂ in both, and no such range is 0.05 eV wide. Within that stretch it comes nearest at 3.44 eV, where ε is −7.7 + 19i across c and 4.5 + 11i along c.", "The remaining notes are on the crystal's structure and ground state.", "The ground state's bands, in r²SCAN, touch or overlap only slightly, and that functional can close a real gap."]}, "run_times": {"this_property": ["r²SCAN single point with independent-particle optics (3 atoms, 448 k-points, 35 empty bands): 10 min on 4 vCPUs (AMD EPYC)."]}}